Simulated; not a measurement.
{"series": "Responses to fields and strains: Hf0.5Zr0.5O2 with 1 X on cation sites, 1 anion vacancy and 1 uncompensated anion vacancy, in a cell of 32 formula units, stress-free", "what_changes": "the element X", "about": "These values are gathered from the members' own records, and the series may have further members that aren't given here. A pair of members is compared in the methods that have both. The methods disagree on it if two put it in opposite orders, each by more than any stated margin, and it's otherwise too close to tell if one is within that margin. Signs are counted likewise. A percentage is null where the mean size is within the margin. Agreement between methods doesn't show that they're right.", "quantities": [{"quantity": "the polar phase's mean static permittivity", "methods_and_checks": ["DFT, for one domain at 0 K, from structures that the learned potential PET-MAD proposed. Each functional has its own relaxations. Against measurements, the static permittivity of stress-free cells in r²SCAN+rVV10 had errors of −31 to +145% (8 values) in HfO2 and its alloys and −11 to +27% (6 values) in ZrO2 and its alloys."], "members": [{"member": "Mg", "r²SCAN+rVV10": 23.7, "r²SCAN": 24.5, "PBEsol": 25.2, "LDA": 23.5, "HSE06": 23.7}, {"member": "Ca", "r²SCAN+rVV10": 23.6, "r²SCAN": 24.4, "PBEsol": 25.1, "LDA": 23.6, "HSE06": 23.5}, {"member": "Sr", "r²SCAN+rVV10": 24.1, "r²SCAN": 25.1, "PBEsol": 25.6, "LDA": 23.9, "HSE06": 24.5}], "agreement": {"margin": 0.2, "all methods": {"on_each_member's_sign": {"agree": 3, "disagree": 0}, "on_each_pair's_order": {"agree": 2, "disagree": 0, "too_close_to_tell": 1}}, "r²SCAN against r²SCAN+rVV10": {"on_each_member's_sign": {"agree": 3, "disagree": 0}, "on_each_pair's_order": {"agree": 2, "disagree": 0, "too_close_to_tell": 1}, "mean_difference": 0.867, "mean_absolute_difference_as_percent_of_the_mean_size": 3.6, "mean_absolute_difference_in_changes_between_members_as_percent_of_their_mean_size": 40.0}, "PBEsol against r²SCAN+rVV10": {"on_each_member's_sign": {"agree": 3, "disagree": 0}, "on_each_pair's_order": {"agree": 2, "disagree": 0, "too_close_to_tell": 1}, "mean_difference": 1.5, "mean_absolute_difference_as_percent_of_the_mean_size": 6.3, "mean_absolute_difference_in_changes_between_members_as_percent_of_their_mean_size": 0.0}, "LDA against r²SCAN+rVV10": {"on_each_member's_sign": {"agree": 3, "disagree": 0}, "on_each_pair's_order": {"agree": 2, "disagree": 0, "too_close_to_tell": 1}, "mean_difference": -0.133, "mean_absolute_difference_as_percent_of_the_mean_size": 0.6, "mean_absolute_difference_in_changes_between_members_as_percent_of_their_mean_size": 40.0}, "HSE06 against r²SCAN+rVV10": {"on_each_member's_sign": {"agree": 3, "disagree": 0}, "on_each_pair's_order": {"agree": 2, "disagree": 0, "too_close_to_tell": 1}, "mean_difference": 0.1, "mean_absolute_difference_as_percent_of_the_mean_size": 0.7, "mean_absolute_difference_in_changes_between_members_as_percent_of_their_mean_size": 100.0}}}, {"quantity": "the polar phase's e33, in C/m²", "methods_and_checks": ["DFT, for one domain at 0 K, from structures that the learned potential PET-MAD proposed. Each functional has its own relaxations. Signs are for an axis along the polarisation, as counted from the fluorite structure. This quantity wasn't checked against measurements in HfO2 or ZrO2."], "members": [{"member": "Mg", "r²SCAN+rVV10": -1.23, "r²SCAN": -1.04, "PBEsol": -1.14, "LDA": -1.4, "HSE06": -0.93}, {"member": "Ca", "r²SCAN+rVV10": -1.12, "r²SCAN": -0.95, "PBEsol": -1.05, "LDA": -1.26, "HSE06": -0.86}, {"member": "Sr", "r²SCAN+rVV10": -1.09, "r²SCAN": -0.9, "PBEsol": -0.99, "LDA": -1.22, "HSE06": -0.78}], "agreement": {"margin": 0.015, "all methods": {"on_each_member's_sign": {"agree": 3, "disagree": 0}, "on_each_pair's_order": {"agree": 3, "disagree": 0}}, "r²SCAN against r²SCAN+rVV10": {"on_each_member's_sign": {"agree": 3, "disagree": 0}, "on_each_pair's_order": {"agree": 3, "disagree": 0}, "mean_difference": 0.183, "mean_absolute_difference_as_percent_of_the_mean_size": 16.0, "mean_absolute_difference_in_changes_between_members_as_percent_of_their_mean_size": 14.3}, "PBEsol against r²SCAN+rVV10": {"on_each_member's_sign": {"agree": 3, "disagree": 0}, "on_each_pair's_order": {"agree": 3, "disagree": 0}, "mean_difference": 0.0867, "mean_absolute_difference_as_percent_of_the_mean_size": 7.6, "mean_absolute_difference_in_changes_between_members_as_percent_of_their_mean_size": 21.4}, "LDA against r²SCAN+rVV10": {"on_each_member's_sign": {"agree": 3, "disagree": 0}, "on_each_pair's_order": {"agree": 3, "disagree": 0}, "mean_difference": -0.147, "mean_absolute_difference_as_percent_of_the_mean_size": 12.8, "mean_absolute_difference_in_changes_between_members_as_percent_of_their_mean_size": 28.6}, "HSE06 against r²SCAN+rVV10": {"on_each_member's_sign": {"agree": 3, "disagree": 0}, "on_each_pair's_order": {"agree": 3, "disagree": 0}, "mean_difference": 0.29, "mean_absolute_difference_as_percent_of_the_mean_size": 25.3, "mean_absolute_difference_in_changes_between_members_as_percent_of_their_mean_size": 35.7}}}, {"quantity": "the polar phase's d33 with its plane clamped, in pm/V", "methods_and_checks": ["DFT, for one domain at 0 K, from structures that the learned potential PET-MAD proposed. Each functional has its own relaxations. Signs are for an axis along the polarisation, as counted from the fluorite structure. This quantity wasn't checked against measurements in HfO2 or ZrO2."], "members": [{"member": "Mg", "r²SCAN+rVV10": -3.24, "r²SCAN": -2.72, "PBEsol": -3.14, "LDA": -3.71, "HSE06": -2.33}, {"member": "Ca", "r²SCAN+rVV10": -2.97, "r²SCAN": -2.52, "PBEsol": -2.91, "LDA": -3.33, "HSE06": -2.21}, {"member": "Sr", "r²SCAN+rVV10": -2.92, "r²SCAN": -2.42, "PBEsol": -2.78, "LDA": -3.3, "HSE06": -2.01}], "agreement": {"margin": 0.05, "all methods": {"on_each_member's_sign": {"agree": 3, "disagree": 0}, "on_each_pair's_order": {"agree": 2, "disagree": 0, "too_close_to_tell": 1}}, "r²SCAN against r²SCAN+rVV10": {"on_each_member's_sign": {"agree": 3, "disagree": 0}, "on_each_pair's_order": {"agree": 2, "disagree": 0, "too_close_to_tell": 1}, "mean_difference": 0.49, "mean_absolute_difference_as_percent_of_the_mean_size": 16.1, "mean_absolute_difference_in_changes_between_members_as_percent_of_their_mean_size": 21.9}, "PBEsol against r²SCAN+rVV10": {"on_each_member's_sign": {"agree": 3, "disagree": 0}, "on_each_pair's_order": {"agree": 2, "disagree": 0, "too_close_to_tell": 1}, "mean_difference": 0.1, "mean_absolute_difference_as_percent_of_the_mean_size": 3.3, "mean_absolute_difference_in_changes_between_members_as_percent_of_their_mean_size": 25.0}, "LDA against r²SCAN+rVV10": {"on_each_member's_sign": {"agree": 3, "disagree": 0}, "on_each_pair's_order": {"agree": 2, "disagree": 0, "too_close_to_tell": 1}, "mean_difference": -0.403, "mean_absolute_difference_as_percent_of_the_mean_size": 13.3, "mean_absolute_difference_in_changes_between_members_as_percent_of_their_mean_size": 34.4}, "HSE06 against r²SCAN+rVV10": {"on_each_member's_sign": {"agree": 3, "disagree": 0}, "on_each_pair's_order": {"agree": 2, "disagree": 0, "too_close_to_tell": 1}, "mean_difference": 0.86, "mean_absolute_difference_as_percent_of_the_mean_size": 28.3, "mean_absolute_difference_in_changes_between_members_as_percent_of_their_mean_size": 46.9}}}, {"quantity": "the tetragonal phase's mean static permittivity", "methods_and_checks": ["DFT, for one domain at 0 K, from structures that the learned potential PET-MAD proposed. Each functional has its own relaxations. Against measurements, the static permittivity of stress-free cells in r²SCAN+rVV10 had errors of −31 to +145% (8 values) in HfO2 and its alloys and −11 to +27% (6 values) in ZrO2 and its alloys."], "members": [{"member": "Mg", "note": "Its own record lists a doubt. In r²SCAN+rVV10 the tetragonal cell would deform if it were wholly free, so its permittivity is only that of a held cell. The other methods weren't tested for that. The tetragonal phase's ions don't respond linearly to fields of ±1 MV/cm in r²SCAN+rVV10, so its linear values may hold only for much smaller ones. The tetragonal phase's atoms moved further after its cell was relaxed, which leaves a stress of 0.3 GPa in r²SCAN+rVV10.", "LDA": 47.0}, {"member": "Ca", "r²SCAN+rVV10": 56.1, "r²SCAN": 74.2, "PBEsol": 62.8, "LDA": 45.4, "HSE06": 76.0}, {"member": "Sr", "note": "In every method the tetragonal cell has distorted with the cell's own period, and only 34 to 52% of the Hf and Zr that could have eight bonds keep them. That can halve its permittivity. The tetragonal phase's ions don't respond linearly to fields of ±1 MV/cm in r²SCAN+rVV10, so its linear values may hold only for much smaller ones.", "r²SCAN+rVV10": 31.9, "r²SCAN": 34.5, "PBEsol": 33.6, "LDA": 32.9, "HSE06": 35.2}]}, {"quantity": "the monoclinic phase's mean static permittivity", "methods_and_checks": ["DFT, for one domain at 0 K, from structures that the learned potential PET-MAD proposed. Each functional has its own relaxations. Against measurements, the static permittivity of stress-free cells in r²SCAN+rVV10 had errors of −31 to +145% (8 values) in HfO2 and its alloys and −11 to +27% (6 values) in ZrO2 and its alloys."], "members": [{"member": "Mg", "r²SCAN+rVV10": 18.3, "r²SCAN": 18.6, "PBEsol": 19.2, "LDA": 18.3, "HSE06": 17.9}, {"member": "Ca", "r²SCAN+rVV10": 18.4, "r²SCAN": 18.8, "PBEsol": 19.4, "LDA": 18.5, "HSE06": 18.1}, {"member": "Sr", "r²SCAN+rVV10": 18.7, "r²SCAN": 19.1, "PBEsol": 19.7, "LDA": 18.7, "HSE06": 18.4}], "agreement": {"margin": 0.2, "all methods": {"on_each_member's_sign": {"agree": 3, "disagree": 0}, "on_each_pair's_order": {"agree": 1, "disagree": 0, "too_close_to_tell": 2}}, "r²SCAN against r²SCAN+rVV10": {"on_each_member's_sign": {"agree": 3, "disagree": 0}, "on_each_pair's_order": {"agree": 2, "disagree": 0, "too_close_to_tell": 1}, "mean_difference": 0.367, "mean_absolute_difference_as_percent_of_the_mean_size": 2.0, "mean_absolute_difference_in_changes_between_members_as_percent_of_their_mean_size": 25.0}, "PBEsol against r²SCAN+rVV10": {"on_each_member's_sign": {"agree": 3, "disagree": 0}, "on_each_pair's_order": {"agree": 2, "disagree": 0, "too_close_to_tell": 1}, "mean_difference": 0.967, "mean_absolute_difference_as_percent_of_the_mean_size": 5.2, "mean_absolute_difference_in_changes_between_members_as_percent_of_their_mean_size": 25.0}, "LDA against r²SCAN+rVV10": {"on_each_member's_sign": {"agree": 3, "disagree": 0}, "on_each_pair's_order": {"agree": 1, "disagree": 0, "too_close_to_tell": 2}, "mean_difference": 0.0333, "mean_absolute_difference_as_percent_of_the_mean_size": 0.2, "mean_absolute_difference_in_changes_between_members_as_percent_of_their_mean_size": 25.0}, "HSE06 against r²SCAN+rVV10": {"on_each_member's_sign": {"agree": 3, "disagree": 0}, "on_each_pair's_order": {"agree": 2, "disagree": 0, "too_close_to_tell": 1}, "mean_difference": -0.333, "mean_absolute_difference_as_percent_of_the_mean_size": 1.8, "mean_absolute_difference_in_changes_between_members_as_percent_of_their_mean_size": 25.0}}}]}